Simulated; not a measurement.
{"formula": "ZnBeSe2", "space_group": "Pmc2_1", "property": "band gap under pressure", "method": {"name": "r²SCAN, from cells of slightly less and more volume with the shape and atoms relaxed, at 0 K", "program": "dft", "known_error": "In our tests of r²SCAN on nine mostly stiff crystals without moments, the gap's dE/d ln V was on average 1.0 eV from the measured one and its dE/dP 7 meV per GPa, though a soft crystal's error per GPa can be many times that."}, "notes": ["The remaining notes are on the crystal's structure and ground state.", "The gap in r²SCAN is typically 20 to 30% too narrow, by our tests."], "values": {"gap_slope_with_pressure_meV_per_GPa": 59.2, "gap_slope_with_log_volume_eV": -4.23, "least_direct_gap_slope_with_log_volume_eV": -4.23, "hydrostatic_bulk_modulus_GPa": 71.5}, "structure": {"cell": {"a": 3.802, "b": 6.64, "c": 6.288}, "sites": [["Zn", "2a", 0, 0.171, 0], ["Be", "2b", 0.5, 0.3395, 0.4964], ["Se", "2a", 0, 0.1822, 0.3883], ["Se", "2b", 0.5, 0.3525, 0.8543]], "relaxed_in": "r²SCAN", "starting_structure": "a calculated one from the Alexandria database"}, "ground_state": {"method": "r²SCAN", "program": "dft", "energy_above_hull_meV_per_atom": 23, "band_gap_eV": 2.98, "magnetic_order": "none"}, "notes_on_the_results": {"notes": ["With 2% less and more volume (steps of 0.02 in ln V), and the shape and atoms relaxed, the pressure changes by +1.49 and −1.37 GPa, which is a bulk modulus of 71.5 GPa. Each 1% of volume changes a by 0.37%, b by 0.33% and c by 0.31%.", "The r²SCAN gap changes by +83 meV when squeezed and by −86 meV when stretched, so dE/d ln V is −4.23 eV and dE/dP is 59.2 meV per GPa.", "The gap stays direct, so the least direct gap has nearly the same slope."]}, "run_times": {"this_property": ["r²SCAN relaxation in a fixed cell, 6 runs (8 atoms, 224 k-points): from 5 s (3 steps) to 10 s (4 steps) on 16 vCPUs (AMD EPYC), summing to 51 s.", "r²SCAN single point with band energies, 3 runs (8 atoms, bands at 35 k-points): from 10 s to 11 s (both of those: 54 k-points) on 4 vCPUs (AMD EPYC), summing to 32 s.", "Together these used 16 vCPU-minutes."]}}